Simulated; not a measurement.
{"subject": "Diffusion of As in place of Si, with one Si vacancy, along the Σ5 (310)[001] symmetric tilt boundary of CoSi2 (fluorite)", "series": ["Vacancies, alone or with a guest, diffusing along the Σ5 (310)[001] symmetric tilt boundary of CoSi2 (fluorite), in which the moving element changes", "Diffusion of As in place of Si, with one Si vacancy, along grain boundaries of CoSi2 (fluorite), in which the boundary changes"], "method": "Plane-wave PAW r²SCAN, at a cutoff of 510 eV, with no spin–orbit coupling, zero-point energy, tunnelling or entropy. The periodic cell has 174 sites and one defect, 8.4 Å from its images. Its size is fixed, as are the atoms at its second boundary, 12.4 Å away. The perfect crystal's cell has 96 sites, and meshes that are about as dense. A learned potential proposed the defect's forms and the hops between them, some of several atoms at once, within about 4.5 Å of the boundary. An optimiser of ours then relaxed on r²SCAN's forces the forms that might be lowest, and the forms and saddles of the lowest routes, aiming at 0.03 eV/Å, on 4 k-points and with a Gaussian smearing of 0.25 eV. Those runs had no spin. It passed by those of the host's hops that the potential, corrected by the case's DFT results, put about 0.3 eV or more under their route's top. For some lesser hop it found only a path that stays under the route's top, and no saddle. Hops in which atoms pass from site to site in a ring round the cell, or that take an antisite about half its width from the rest of the defect, were left out. Each relaxed hop was traced from end to end, in steps that move no atom by more than about 1 Å, so a short one may have no points but its ends and its top. No frequencies were calculated. Each energy is a single point on 26 k-points, with a search for lower electronic states, extrapolated from a smearing of 0.15 eV. There the program solves a few k-points and interpolates to the rest, and the search's trials take a coarser mesh. The other methods are such single points on r²SCAN's deciding structures, on 26 k-points, scaled to their own volume of CoSi2: PBEsol (390 eV, lengths × 0.9993) and RPBE (390 eV, lengths × 1.0144). Lengths, charges and moments are r²SCAN's. A route is a chain of hops that carries As on without end, at least partly along the named direction, and its migration barrier is its highest point over that defect's lowest form. A guest and its vacancy or extra atom travel together, within about half the cell's width, so routes on which they part are left out. Of the host's atoms only Si was sent from site to site, so forms and routes with antisites weren't sought, though any that turned up count. They could raise or lower the barrier. Each migration barrier counts from the lowest state in its own cell, so where the boundary binds the mover it can have a higher one than the crystal and still carry more.", "known_errors": "In random cases without a gap, a second search, twice as hard and on another potential, changed the easiest direction's value by 0.03 eV on average (2% of the mean value), and by over 0.1 eV in 4 of 32, and the other direction's by 0.02 eV on average (1% of the mean value), and by over 0.1 eV in 3 of 32. In tests, mostly of metals' grain boundaries, a new search in a cell of about twice the area changed the easiest direction's value by 0.15 eV on average (8% of the mean value), and by over 0.1 eV in 7 of 12, and the other direction's by 0.13 eV on average (6% of the mean value), and by over 0.1 eV in 3 of 11. One ordered boundary or interface at 0 K isn't a real one, which is more disordered and has many routes. ", "lab_check": "Too few measurements could be compared to pass or fail our migration barriers in conducting compounds. The mean error of r²SCAN was 1.56 eV for 3 loosely measured activation energies of guests in films of TiN (205% of their size, with all of ours too high). Such measurements disagree widely, and a film may have open gaps between its grains.", "clean_boundary": {"method": "r²SCAN", "crystal": "fluorite", "sigma": 5, "disorientation_deg": 36.87, "energy_J_m2": 1.29, "excess_volume_A": 0.22, "roomiest_hole_radius_A": 2.49, "roomiest_hole_radius_in_the_bulk_A": 2.3, "repeat_in_coincidence_cells": 2, "found_by": "A search of 6,984 trials on interatomic potentials, ranked by the learned PET-MAD, varied the grains' slide, the boundary's number of atoms and its repeat, at the crystal's composition. r²SCAN relaxed the lowest candidates, and this is the lowest of those that ended soundly, or the simplest that ties with it. Another form lies within 3% of its energy."}, "doubts": ["At the boundary a lone Si vacancy's lowest form has antisites in r²SCAN. Those weren't sought systematically beside the guest, so the pair may be only metastable, and its values don't compare with that vacancy's.", "Some of these results are doubtful; see the notes after them."], "in_the_perfect_crystal": [{"defect": "As in place of Si, with one Si vacancy", "searched": {"PET-MAD": {"starts": 105, "forms": 15, "paths": 30}, "r²SCAN": {"forms": 2, "paths": 2, "further_tops_looked_at": 1}}, "forms": [{"form": "A", "As": {"neighbours_A": {"Co": [2.29, 2.29, 2.32, 2.32], "Si": [2.7, 2.7, 2.7, 2.7, 2.74]}, "next_atom_beyond_those_A": 3.71, "Voronoi_volume_A3": 14.6, "from_the_nearest_Si_site_A": 0.03, "Bader_charge_e": -0.23}, "emptiest_Si_site_before_it_was_emptied": {"neighbours_A": {"Co": [2.3, 2.3, 2.3, 2.3], "Si": [2.66, 2.66, 2.66, 2.66, 2.66, 2.66]}, "next_atom_beyond_those_A": 3.76, "Voronoi_volume_A3": 13.5}, "nearest_atom_to_that_site_now_A": 2.15, "As_to_that_A": 2.63, "over_the_lowest_form_eV": {"r²SCAN": 0.0}}], "main_hops": [{"hop": 1, "between_forms": ["A", "one that isn't listed"], "atoms_that_move_A": [["Si", 2.75]], "Si_at_the_top": {"neighbours_A": {"Co": [2.12, 2.13]}, "next_atom_beyond_those_A": 2.62, "Voronoi_volume_A3": 15.6, "Bader_charge_e": 0.79}, "top_over_the_lowest_form_eV": {"r²SCAN": 1.96}}, {"hop": 2, "between_forms": ["A", "A"], "atoms_that_move_A": [["As", 2.6]], "As_at_the_top": {"neighbours_A": {"Co": [2.15, 2.15]}, "next_atom_beyond_those_A": 2.73, "Voronoi_volume_A3": 16.4, "Bader_charge_e": -0.03}, "top_over_its_two_ends_eV": {"r²SCAN": [2.01, 2.01]}, "top_over_the_lowest_form_eV": {"r²SCAN": 2.01}}], "lowest_route_in_any_direction": {"hops_in_a_repeat": 6, "repeat_A": 3.76, "highest_hop": 2, "migration_barrier_eV": {"r²SCAN": 2.01, "PBEsol": 1.76, "RPBE": 1.66}}}], "at_the_boundary": [{"defect": "As in place of Si, with one Si vacancy", "searched": {"PET-MAD": {"starts": 694, "forms": 437, "paths": 636}, "r²SCAN": {"forms": 68, "paths": 48, "further_tops_looked_at": 20}}, "forms": [{"form": "A", "As": {"height_A": 1.03, "neighbours_A": {"Co": [2.23], "Si": [2.41, 2.42, 2.52, 2.55, 2.82, 2.91]}, "next_atom_beyond_those_A": 3.31, "Voronoi_volume_A3": 16.1, "from_the_nearest_Si_site_A": 0.12, "Bader_charge_e": -0.85}, "emptiest_Si_site_before_it_was_emptied": {"height_A": 0.02, "neighbours_A": {"Co": [2.24, 2.26, 2.27], "Si": [2.42, 2.46, 2.46, 2.66]}, "next_atom_beyond_those_A": 2.93, "Voronoi_volume_A3": 13.5}, "nearest_atom_to_that_site_now_A": 2.21, "As_to_that_A": 3.54, "over_the_lowest_form_eV": {"r²SCAN": 0.0}}, {"form": "B", "As": {"height_A": 0.77, "neighbours_A": {"Co": [2.23, 2.48, 2.5], "Si": [2.47, 2.61, 2.69, 2.81, 2.84]}, "next_atom_beyond_those_A": 3.2, "Voronoi_volume_A3": 16.4, "from_the_nearest_Si_site_A": 1.59, "Bader_charge_e": -0.43, "moment_muB": -0.02}, "antisites": ["As on Co, 2.3 Å from the empty site"], "atoms_between_sites": ["Co"], "element_of_the_empty_site": "Si", "emptiest_Si_site_before_it_was_emptied": {"height_A": 0.02, "neighbours_A": {"Co": [2.24, 2.26, 2.27], "Si": [2.42, 2.46, 2.46, 2.66]}, "next_atom_beyond_those_A": 2.93, "Voronoi_volume_A3": 13.5}, "nearest_atom_to_that_site_now_A": 2.15, "As_to_that_A": 2.43, "host_atoms_well_off_their_sites": 1, "over_the_lowest_form_eV": {"r²SCAN": 0.76}}, {"form": "C", "As": {"height_A": 0.03, "neighbours_A": {"Co": [2.27, 2.31, 2.31], "Si": [2.46, 2.51, 2.53]}, "next_atom_beyond_those_A": 2.81, "Voronoi_volume_A3": 14.3, "from_the_nearest_Si_site_A": 0.05, "Bader_charge_e": -0.5, "moment_muB": -0.01}, "emptiest_Si_site_before_it_was_emptied": {"height_A": 0.01, "neighbours_A": {"Co": [2.25, 2.26, 2.31, 2.32], "Si": [2.42, 2.43, 2.67]}, "next_atom_beyond_those_A": 3.09, "Voronoi_volume_A3": 13.7}, "nearest_atom_to_that_site_now_A": 2.14, "As_to_that_A": 3.62, "over_the_lowest_form_eV": {"r²SCAN": 0.99}}, {"form": "D", "As": {"height_A": 0.03, "neighbours_A": {"Co": [2.27, 2.31, 2.32], "Si": [2.45, 2.49, 2.56, 2.8]}, "next_atom_beyond_those_A": 3.01, "Voronoi_volume_A3": 14.7, "from_the_nearest_Si_site_A": 0.08, "Bader_charge_e": -0.49}, "emptiest_Si_site_before_it_was_emptied": {"height_A": 1.96, "neighbours_A": {"Co": [2.28, 2.29, 2.34], "Si": [2.44, 2.6, 2.61, 2.66, 2.76, 2.82]}, "next_atom_beyond_those_A": 3.18, "Voronoi_volume_A3": 14.3}, "nearest_atom_to_that_site_now_A": 2.16, "As_to_that_A": 3.11, "over_the_lowest_form_eV": {"r²SCAN": 1.38}}, {"form": "E", "As": {"height_A": 0.26, "neighbours_A": {"Co": [2.26, 2.26, 2.37], "Si": [2.54, 2.56]}, "next_atom_beyond_those_A": 2.91, "Voronoi_volume_A3": 16.4, "from_the_nearest_Si_site_A": 0.32, "Bader_charge_e": -0.26}, "emptiest_Si_site_before_it_was_emptied": {"height_A": 1.98, "neighbours_A": {"Co": [2.29, 2.31, 2.38, 2.5], "Si": [2.46, 2.59, 2.6, 2.61, 2.64, 2.69]}, "next_atom_beyond_those_A": 3.67, "Voronoi_volume_A3": 13.4}, "nearest_atom_to_that_site_now_A": 2.15, "As_to_that_A": 2.15, "over_the_lowest_form_eV": {"r²SCAN": 1.4}}, {"form": "F", "As": {"height_A": 1.13, "neighbours_A": {"Co": [2.29, 2.31, 2.54, 2.57], "Si": [2.41, 2.69, 2.75, 2.84]}, "next_atom_beyond_those_A": 3.43, "Voronoi_volume_A3": 16.0, "from_the_nearest_Si_site_A": 0.1, "Bader_charge_e": -0.41}, "emptiest_Si_site_before_it_was_emptied": {"height_A": 1.97, "neighbours_A": {"Co": [2.28, 2.29, 2.46, 2.53], "Si": [2.43, 2.59, 2.63, 2.64, 2.69, 2.77]}, "next_atom_beyond_those_A": 3.72, "Voronoi_volume_A3": 13.7}, "nearest_atom_to_that_site_now_A": 2.12, "As_to_that_A": 2.69, "over_the_lowest_form_eV": {"r²SCAN": 1.44}}, {"form": "G", "As": {"height_A": 1.87, "neighbours_A": {"Co": [2.3, 2.34, 2.49, 2.59], "Si": [2.46, 2.66, 2.68, 2.81, 2.83]}, "next_atom_beyond_those_A": 3.64, "Voronoi_volume_A3": 16.0, "from_the_nearest_Si_site_A": 0.14, "Bader_charge_e": -0.3}, "emptiest_Si_site_before_it_was_emptied": {"height_A": 1.15, "neighbours_A": {"Co": [2.25, 2.28, 2.49, 2.52], "Si": [2.38, 2.63, 2.64, 2.77, 2.79]}, "next_atom_beyond_those_A": 3.4, "Voronoi_volume_A3": 14.2}, "nearest_atom_to_that_site_now_A": 2.11, "As_to_that_A": 2.65, "over_the_lowest_form_eV": {"r²SCAN": 2.28}}], "main_hops": [{"hop": 1, "between_forms": ["B", "C"], "atoms_that_move_A": [["As", 2.46], ["Co", 2.27]], "As_at_the_top": {"height_A": 0.44, "neighbours_A": {"Co": [2.18, 2.32, 2.37], "Si": [2.31]}, "next_atom_beyond_those_A": 2.61, "Voronoi_volume_A3": 16.1, "Bader_charge_e": -0.55, "moment_muB": -0.0}, "top_over_its_two_ends_eV": {"r²SCAN": [1.4, 1.17]}, "top_over_the_lowest_form_eV": {"r²SCAN": 2.16}}, {"hop": 2, "between_forms": ["one that isn't listed", "one that isn't listed"], "atoms_that_move_A": [["Si", 3.06]], "Si_at_the_top": {"height_A": 0.78, "neighbours_A": {"Si": [2.34, 2.47, 2.72, 2.94], "Co": [2.36, 2.6, 2.7, 2.71, 2.8]}, "next_atom_beyond_those_A": 3.2, "Voronoi_volume_A3": 15.8, "Bader_charge_e": 0.21}, "top_over_the_lowest_form_eV": {"r²SCAN": 2.31}}, {"hop": 3, "between_forms": ["one that isn't listed", "E"], "atoms_that_move_A": [["Si", 2.38]], "Si_at_the_top": {"height_A": 2.32, "neighbours_A": {"Co": [2.13, 2.14]}, "next_atom_beyond_those_A": 2.68, "Voronoi_volume_A3": 16.5, "Bader_charge_e": 0.71}, "top_over_the_lowest_form_eV": {"r²SCAN": 2.32}}, {"hop": 4, "between_forms": ["E", "D"], "atoms_that_move_A": [["Si", 2.6]], "Si_at_the_top": {"height_A": 2.05, "neighbours_A": {"Co": [2.15, 2.27], "Si": [2.47, 2.69], "As": [2.64]}, "next_atom_beyond_those_A": 2.81, "Voronoi_volume_A3": 15.7, "Bader_charge_e": 0.43}, "top_over_its_two_ends_eV": {"r²SCAN": [0.93, 0.95]}, "top_over_the_lowest_form_eV": {"r²SCAN": 2.33}}, {"hop": 5, "between_forms": ["one that isn't listed", "one that isn't listed"], "atoms_that_move_A": [["Si", 2.57], ["Si", 2.57]], "Si_at_the_top": {"height_A": 0.85, "neighbours_A": {"Co": [2.33, 2.47, 2.53], "Si": [2.39, 2.41, 2.57]}, "next_atom_beyond_those_A": 2.91, "Voronoi_volume_A3": 15.3, "Bader_charge_e": 0.15, "moment_muB": -0.02}, "top_over_the_lowest_form_eV": {"r²SCAN": 2.79}}, {"hop": 6, "between_forms": ["G", "one that isn't listed"], "atoms_that_move_A": [["Si", 2.25], ["Co", 0.98]], "Si_at_the_top": {"height_A": 1.09, "neighbours_A": {"Co": [2.2, 2.39], "Si": [2.38, 2.43]}, "next_atom_beyond_those_A": 2.67, "Voronoi_volume_A3": 16.2, "Bader_charge_e": 0.26, "moment_muB": -0.02}, "top_over_the_lowest_form_eV": {"r²SCAN": 2.87}}, {"hop": 7, "between_forms": ["one that isn't listed", "one that isn't listed"], "atoms_that_move_A": [["Si", 2.75]], "Si_at_the_top": {"height_A": 1.24, "neighbours_A": {"Co": [2.18, 2.42], "Si": [2.39, 2.61], "As": [2.41]}, "next_atom_beyond_those_A": 2.96, "Voronoi_volume_A3": 16.1, "Bader_charge_e": 0.51, "moment_muB": -0.02}, "top_over_the_lowest_form_eV": {"r²SCAN": 2.88}}, {"hop": 8, "between_forms": ["G", "F"], "atoms_that_move_A": [["As", 2.57]], "As_at_the_top": {"height_A": 1.71, "neighbours_A": {"Co": [2.19, 2.23]}, "next_atom_beyond_those_A": 2.51, "Voronoi_volume_A3": 16.9, "Bader_charge_e": -0.19}, "top_over_its_two_ends_eV": {"r²SCAN": [0.61, 1.45]}, "top_over_the_lowest_form_eV": {"r²SCAN": 2.89}}], "lowest_route_along_[001]": {"hops_in_a_repeat": 22, "repeat_A": {"[001]": 10.63, "[1-30]": 0.0}, "highest_hop": 4, "migration_barrier_eV": {"r²SCAN": 2.33, "PBEsol": 2.05, "RPBE": 1.9}}, "lowest_route_along_[1-30]": {"hops_in_a_repeat": 34, "repeat_A": {"[001]": 0.0, "[1-30]": 8.4}, "highest_hop": 8, "migration_barrier_eV": {"r²SCAN": 2.89, "PBEsol": 2.52, "RPBE": 2.44}}}], "result": {"in the perfect crystal": {"migration_barrier_eV": {"r²SCAN": 2.01, "PBEsol": 1.76, "RPBE": 1.66}}, "along [001]": {"migration_barrier_eV": {"r²SCAN": 2.33, "PBEsol": 2.05, "RPBE": 1.9}}, "along [1-30]": {"migration_barrier_eV": {"r²SCAN": 2.89, "PBEsol": 2.52, "RPBE": 2.44}}, "segregation_energy_eV_negative_if_bound": {"r²SCAN": -2.05, "PBEsol": -1.91, "RPBE": -1.72}, "easiest_top_over_the_lowest_state_in_the_perfect_crystal_eV": {"r²SCAN": 0.28, "PBEsol": 0.13, "RPBE": 0.19}, "easiest_direction_less_the_perfect_crystal_eV": {"r²SCAN": 0.32, "PBEsol": 0.29, "RPBE": 0.25}, "agreement": "The methods agree on the sign. In r²SCAN, PBEsol and RPBE the migration barrier is higher along the boundary. They span 0.07 eV, or 22% of the largest.", "with_the_segregation_energy_counted": {"about": "That difference plus the segregation energy is the change in the activation energy of the flux that this defect carries, while it's dilute and in equilibrium with the perfect crystal. A strongly bound one soon fills its sites, and then gains less. Another defect may carry more.", "easiest_direction_less_the_perfect_crystal_eV": {"r²SCAN": -1.73, "PBEsol": -1.63, "RPBE": -1.47}, "agreement": "The methods agree on the sign. In r²SCAN, PBEsol and RPBE that flux has a lower activation energy along the boundary. They span 0.26 eV, or 15% of the largest."}, "log10_rates": {"about": "The common logarithm of (kT/h) exp(−E/kT), per second, with that migration barrier as E. The prefactor is assumed, and entropies and correlation are left out, so it may be off by a few powers of ten. It's for a defect that is already there.", "at_100_C": {"easiest direction": {"r²SCAN": -18.6, "PBEsol": -14.8, "RPBE": -12.8, "spread": 5.8}, "perfect crystal": {"r²SCAN": -14.3, "PBEsol": -10.9, "RPBE": -9.5, "spread": 4.8}}, "at_400_C": {"easiest direction": {"r²SCAN": -4.3, "PBEsol": -2.2, "RPBE": -1.1, "spread": 3.2}, "perfect crystal": {"r²SCAN": -1.9, "PBEsol": -0.0, "RPBE": 0.7, "spread": 2.6}}}}, "structures": {"of": "As in place of Si, with one Si vacancy, at the boundary, relaxed in r²SCAN", "cell_A": [[10.6311, 0.0, 0.0], [0.0, 8.4046, 0.0], [0.0, 0.0, 24.8159]], "boundary_at_z_A": 12.41, "symbols": "Co Co Co Co Co Co Co Co Co Co Si Si Si Si Si Si Si Si Si Si Si Si Si Si Si Si Si Si Si Si Co Co Co Co Co Co Co Co Co Co Co Co Co Co Co Co Co Co Co Co Co Co Co Co Co Co Co Co Co Co Co Co Co Co Co Co Co Co Co Co Co Co Co Co Co Co Co Co Si Si Si Si Si Si Si Si Si Si Si Si Si Si Si Si Si Si Si Si Si Si Si Si Si Si Si Si Si Si Si Si Si Si Si Si Si Si Si Si Si Si Si Si Si Si Si Si Si Si Si Si Si Si Si Si Si Si Si Si Si Si Si Si Si Si Si Si Si Si Si Si Si Si Si Si Si Si Si Si Si Si Si Si Si Si Si Si Si Si Si Si Si Si As", "lowest_form_A": [[2.72, 0.79, 0.03], [8.02, 0.85, 0.06], [5.47, 6.51, 1.22], [7.83, 4.4, 1.83], [2.63, 4.32, 1.97], [8.08, 4.06, 22.85], [5.45, 6.57, 23.54], [0.08, 6.29, 23.7], [10.61, 3.74, 24.37], [4.04, 4.79, 24.64], [3.66, 7.07, 0.01], [0.06, 6.96, 0.96], [9.3, 2.71, 1.14], [1.3, 2.67, 1.15], [3.94, 2.69, 1.15], [6.72, 2.5, 1.17], [1.42, 0.26, 1.95], [9.24, 0.24, 1.96], [4.04, 0.05, 1.97], [6.64, 0.03, 1.98], [1.36, 8.12, 22.98], [9.35, 8.11, 22.99], [9.25, 2.19, 23.51], [1.4, 2.17, 23.52], [6.73, 2.35, 23.58], [3.94, 2.54, 23.59], [6.38, 4.64, 24.62], [8.87, 5.31, 24.75], [1.8, 5.15, 24.79], [7.25, 7.15, 24.79], [5.31, 1.78, 2.72], [10.61, 1.85, 2.81], [2.65, 7.72, 3.64], [8.0, 7.73, 3.67], [10.6, 5.2, 4.44], [5.3, 5.15, 4.57], [7.95, 2.67, 5.32], [2.66, 2.65, 5.34], [10.62, 0.14, 6.2], [5.3, 0.15, 6.2], [2.64, 6.03, 7.02], [7.97, 6.05, 7.02], [0.0, 3.52, 7.81], [5.31, 3.51, 7.94], [2.6, 0.94, 8.76], [7.97, 0.99, 8.78], [0.0, 6.96, 9.62], [5.3, 6.79, 9.61], [8.14, 4.42, 10.34], [2.55, 4.34, 10.41], [5.25, 1.86, 11.1], [10.63, 2.12, 11.33], [-0.04, 4.82, 11.76], [6.59, 3.62, 12.24], [7.84, 7.65, 12.45], [2.75, 7.52, 12.45], [5.16, 1.79, 13.58], [2.74, 3.96, 14.21], [8.02, 4.07, 14.35], [5.31, 6.6, 15.15], [0.03, 6.57, 15.16], [7.95, 0.7, 16.02], [2.65, 0.68, 16.07], [0.02, 3.22, 16.86], [5.32, 3.26, 16.94], [2.67, 5.74, 17.71], [7.98, 5.77, 17.74], [0.0, 8.26, 18.56], [5.32, 8.26, 18.6], [7.98, 2.38, 19.42], [2.66, 2.37, 19.42], [10.62, 4.88, 20.22], [5.31, 4.89, 20.32], [8.03, 7.47, 21.16], [2.67, 7.44, 21.16], [10.63, 1.37, 21.96], [5.32, 1.63, 22.03], [2.46, 4.04, 22.77], [9.26, 6.0, 2.78], [1.36, 6.0, 2.82], [3.98, 5.97, 2.88], [6.67, 6.01, 3.01], [9.24, 3.53, 3.62], [6.61, 3.49, 3.66], [1.34, 3.51, 3.66], [3.98, 3.47, 3.67], [1.31, 0.99, 4.5], [4.0, 0.98, 4.5], [6.62, 0.98, 4.51], [9.31, 1.0, 4.52], [1.32, 6.87, 5.33], [3.98, 6.87, 5.35], [9.3, 6.88, 5.35], [6.63, 6.88, 5.37], [1.32, 4.36, 6.13], [9.28, 4.36, 6.14], [3.97, 4.32, 6.22], [6.64, 4.33, 6.23], [9.28, 1.83, 7.03], [1.33, 1.82, 7.02], [3.96, 1.81, 7.07], [6.64, 1.83, 7.06], [1.31, 7.7, 7.87], [9.29, 7.74, 7.88], [3.98, 7.7, 7.92], [6.62, 7.71, 7.9], [9.35, 5.24, 8.64], [1.3, 5.21, 8.67], [6.69, 5.18, 8.69], [3.93, 5.17, 8.7], [9.33, 2.69, 9.5], [3.89, 2.67, 9.52], [1.29, 2.67, 9.5], [6.7, 2.78, 9.66], [3.93, 0.15, 10.52], [6.57, 0.1, 10.37], [9.28, 0.31, 10.56], [1.35, 0.3, 10.6], [1.5, 6.27, 11.1], [9.08, 6.33, 11.1], [3.95, 6.0, 11.17], [6.64, 5.89, 11.18], [4.16, 3.65, 12.2], [1.63, 3.4, 12.34], [8.85, 3.36, 12.31], [7.01, 1.36, 12.4], [4.03, 8.32, 22.78], [1.31, 5.7, 13.5], [9.34, 5.74, 13.51], [6.68, 5.71, 13.57], [3.94, 5.84, 13.58], [9.13, 8.12, 14.36], [1.51, 8.12, 14.34], [6.54, 8.35, 14.36], [4.0, 8.37, 14.32], [1.4, 2.42, 15.26], [9.24, 2.44, 15.28], [6.61, 2.45, 15.21], [3.98, 2.39, 15.36], [1.37, 4.89, 16.01], [3.99, 4.9, 16.04], [9.3, 4.92, 16.05], [6.66, 4.92, 16.07], [9.32, 7.43, 16.87], [6.62, 7.43, 16.89], [4.01, 7.43, 16.89], [1.32, 7.41, 16.89], [9.3, 1.54, 17.72], [6.64, 1.55, 17.74], [1.33, 1.53, 17.74], [4.0, 1.54, 17.76], [9.3, 4.05, 18.54], [1.34, 4.06, 18.56], [6.65, 4.09, 18.6], [3.99, 4.07, 18.61], [1.34, 6.58, 19.42], [9.31, 6.59, 19.42], [6.66, 6.59, 19.46], [3.99, 6.58, 19.45], [9.3, 0.7, 20.22], [1.35, 0.67, 20.24], [6.64, 0.72, 20.28], [4.01, 0.72, 20.3], [1.28, 3.16, 21.06], [9.33, 3.17, 21.08], [3.93, 3.24, 21.1], [6.7, 3.25, 21.11], [1.32, 5.75, 21.85], [6.73, 5.71, 21.89], [9.33, 5.73, 21.91], [3.96, 5.66, 22.05], [6.66, 8.32, 22.75], [10.64, 1.36, 13.44]], "top_of_the_easiest_route_A": [[2.72, 0.79, 0.03], [8.02, 0.85, 0.06], [5.47, 6.51, 1.22], [7.83, 4.4, 1.83], [2.63, 4.32, 1.97], [8.08, 4.06, 22.85], [5.45, 6.57, 23.54], [0.08, 6.29, 23.7], [10.61, 3.74, 24.37], [4.04, 4.79, 24.64], [3.66, 7.07, 0.01], [0.06, 6.96, 0.96], [9.3, 2.71, 1.14], [1.3, 2.67, 1.15], [3.94, 2.69, 1.15], [6.72, 2.5, 1.17], [1.42, 0.26, 1.95], [9.24, 0.24, 1.96], [4.04, 0.05, 1.97], [6.64, 0.03, 1.98], [1.36, 8.12, 22.98], [9.35, 8.11, 22.99], [9.25, 2.19, 23.51], [1.4, 2.17, 23.52], [6.73, 2.35, 23.58], [3.94, 2.54, 23.59], [6.38, 4.64, 24.62], [8.87, 5.31, 24.75], [1.8, 5.15, 24.79], [7.25, 7.15, 24.79], [5.32, 1.77, 2.72], [10.61, 1.85, 2.8], [2.66, 7.71, 3.63], [8.0, 7.72, 3.67], [10.6, 5.18, 4.44], [5.3, 5.14, 4.56], [7.95, 2.65, 5.31], [2.67, 2.63, 5.33], [10.62, 0.12, 6.16], [5.31, 0.13, 6.19], [2.65, 5.99, 7.02], [7.97, 6.01, 7.02], [0.01, 3.49, 7.8], [5.32, 3.48, 7.92], [2.62, 0.9, 8.72], [7.96, 0.95, 8.77], [-0.03, 6.98, 9.51], [5.32, 6.75, 9.61], [8.17, 4.32, 10.38], [2.56, 4.24, 10.44], [5.19, 1.81, 11.16], [10.6, 2.04, 11.31], [0.01, 4.6, 12.02], [6.61, 3.65, 12.25], [7.89, 7.61, 12.4], [2.62, 7.45, 12.22], [5.26, 2.04, 13.62], [2.81, 4.0, 14.22], [8.01, 4.22, 14.39], [5.21, 6.64, 15.14], [0.15, 6.68, 15.17], [7.97, 0.73, 16.02], [2.57, 0.7, 16.17], [0.02, 3.28, 16.82], [5.32, 3.28, 16.96], [2.68, 5.73, 17.76], [7.97, 5.82, 17.71], [-0.02, 8.29, 18.61], [5.32, 8.29, 18.61], [7.97, 2.42, 19.42], [2.65, 2.38, 19.44], [10.6, 4.88, 20.21], [5.32, 4.91, 20.33], [8.02, 7.48, 21.16], [2.67, 7.44, 21.18], [10.63, 1.37, 21.96], [5.32, 1.63, 22.04], [2.46, 4.04, 22.78], [9.26, 5.99, 2.78], [1.35, 5.99, 2.81], [3.98, 5.96, 2.87], [6.68, 6.0, 3.0], [9.23, 3.52, 3.61], [6.62, 3.47, 3.65], [1.34, 3.5, 3.66], [3.98, 3.46, 3.66], [1.31, 0.98, 4.49], [4.0, 0.97, 4.49], [6.62, 0.96, 4.5], [9.31, 1.0, 4.5], [1.32, 6.84, 5.32], [3.98, 6.84, 5.34], [9.3, 6.85, 5.34], [6.64, 6.86, 5.36], [1.32, 4.34, 6.12], [9.29, 4.33, 6.15], [3.98, 4.3, 6.2], [6.64, 4.31, 6.22], [9.27, 1.8, 7.02], [1.33, 1.79, 7.0], [3.98, 1.79, 7.05], [6.65, 1.8, 7.05], [1.32, 7.68, 7.81], [9.26, 7.72, 7.83], [4.0, 7.66, 7.87], [6.62, 7.67, 7.89], [9.34, 5.19, 8.65], [1.3, 5.18, 8.66], [6.72, 5.13, 8.7], [3.93, 5.12, 8.7], [9.33, 2.62, 9.47], [3.92, 2.63, 9.49], [1.3, 2.61, 9.49], [6.66, 2.71, 9.66], [3.95, 0.06, 10.35], [6.6, 0.06, 10.39], [9.28, 0.23, 10.55], [1.27, 0.2, 10.5], [1.32, 6.09, 11.03], [9.24, 6.17, 11.1], [3.9, 5.98, 11.11], [6.7, 5.85, 11.17], [4.27, 3.78, 12.19], [1.8, 3.01, 12.38], [8.84, 3.2, 12.42], [7.01, 1.34, 12.42], [10.55, 1.45, 13.42], [1.36, 5.7, 13.51], [9.36, 5.83, 13.55], [6.67, 5.81, 13.57], [3.93, 5.86, 13.54], [9.17, 8.19, 14.33], [2.74, 7.81, 14.46], [6.47, 8.43, 14.4], [1.38, 2.41, 15.16], [9.22, 2.5, 15.24], [6.68, 2.51, 15.29], [3.94, 2.34, 15.38], [1.42, 4.9, 16.0], [3.98, 4.9, 16.07], [9.35, 5.01, 16.04], [6.61, 4.99, 16.07], [9.34, 7.48, 16.87], [6.59, 7.48, 16.86], [3.98, 7.45, 16.96], [1.33, 7.4, 17.0], [9.3, 1.58, 17.72], [6.65, 1.57, 17.74], [1.28, 1.59, 17.78], [3.99, 1.56, 17.77], [9.28, 4.09, 18.52], [1.33, 4.06, 18.56], [6.66, 4.13, 18.6], [3.99, 4.07, 18.63], [1.34, 6.59, 19.44], [9.29, 6.6, 19.42], [6.66, 6.61, 19.46], [3.99, 6.6, 19.47], [9.28, 0.73, 20.24], [1.35, 0.68, 20.26], [6.64, 0.74, 20.28], [4.01, 0.73, 20.31], [1.27, 3.17, 21.07], [9.33, 3.19, 21.09], [3.93, 3.25, 21.11], [6.69, 3.26, 21.12], [1.32, 5.74, 21.85], [6.74, 5.72, 21.9], [9.33, 5.73, 21.92], [3.96, 5.67, 22.06], [6.66, 8.32, 22.75], [4.03, 8.32, 22.78], [3.45, 1.13, 12.6]]}, "notes_on_the_results": {"doubts": ["For As in place of Si, with one Si vacancy, at the boundary: its route along [001] passes a form with an atom on another element's site, and such routes weren't sought systematically.", "For As in place of Si, with one Si vacancy, at the boundary: its route along [1-30] passes a form with an atom on another element's site, and such routes weren't sought systematically."]}, "run_times": ["search for forms and paths on the learned potential PET-MAD, 3 runs (173 atoms): 59 to 9,792 s each on 16 vCPUs (AMD EPYC, AMD EPYC 9755, Intel Xeon).", "r²SCAN relaxations of forms, paths and saddles in the DFT code, 27 runs (173 atoms): 20 to 268 s each on one H100.", "force constants on the learned potential PET-MAD, from which DFT's optimiser starts, 23 runs (173 atoms): 46 to 546 s each on 8 vCPUs (AMD EPYC, AMD EPYC 9755, Intel Xeon).", "search for forms and paths on the learned potential PET-MAD, 22 runs (95 to 173 atoms): 3 to 1,045 s each on 8 vCPUs (AMD EPYC, AMD EPYC 9755, Intel Xeon).", "r²SCAN single point, with a search for lower electronic states, in the DFT code, 15 runs (173 atoms): 47 to 89 s each on one H100.", "PBEsol stresses of the perfect crystal, for its lattice, in the DFT code (3 atoms): 6 s on 16 vCPUs (AMD EPYC).", "PBEsol single point, with a search for lower electronic states, in the DFT code, 5 runs (173 atoms): 21 to 29 s each on one H100.", "RPBE stresses of the perfect crystal, for its lattice, in the DFT code (3 atoms): 6 s on 16 vCPUs (AMD EPYC).", "RPBE single point, with a search for lower electronic states, in the DFT code, 5 runs (173 atoms): 22 to 34 s each on one H100.", "r²SCAN single point, with a search for lower electronic states, in the DFT code (174 atoms): 42 s on one H200.", "PBEsol single point, with a search for lower electronic states, in the DFT code (174 atoms): 25 s on one H200.", "RPBE single point, with a search for lower electronic states, in the DFT code (174 atoms): 19 s on one H200.", "r²SCAN relaxations of forms, paths and saddles in the DFT code, 4 runs (95 atoms): 255 to 757 s each on 8 vCPUs (AMD EPYC 9755).", "r²SCAN single point, with a search for lower electronic states, in the DFT code, 4 runs (95 to 96 atoms): 340 to 741 s each on 8 vCPUs (AMD EPYC, AMD EPYC 9755).", "PBEsol single point, with a search for lower electronic states, in the DFT code, 4 runs (95 to 96 atoms): 124 to 232 s each on 8 vCPUs (AMD EPYC, AMD EPYC 9755).", "RPBE single point, with a search for lower electronic states, in the DFT code, 4 runs (95 to 96 atoms): 131 to 523 s each on 8 vCPUs (AMD EPYC, Intel Xeon)."]}